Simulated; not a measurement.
{"formula": "CaPd2Au4", "space_group": "I4/mmm", "property": "relaxed structure and formation energy", "method": {"name": "r²SCAN", "program": "dft", "known_error": "On alloys and other crystals with few anions or none in our tests, it missed measured formation enthalpies by 0.05 eV per atom and volumes by 1.5% on average. Its competing phases and elements may have used any of our builds. Put on one zero, their energies agreed within 0.13 meV per atom in nine of ten, but about one magnetic run in fifty ended in another state."}, "notes": ["A learned potential took the relaxation's first steps, and DFT finished it. No distortion of lower symmetry was looked for, except any that an order of spins or orbitals brings, so the crystal may be unstable against one.", "The values with spin–orbit coupling rest on a further run, with no atom moved. All the others leave it out.", "The hull is built from a list of measured and predicted phases of these elements, in the same method. Most of those were relaxed by a learned potential and then loosely by DFT, which in a few left the potential's cell as it was.", "In our tests the cohesive energies of 22 transition metals missed by 0.4 eV per atom on average, and a compound carries its elements' errors in proportion.", "The states at the Fermi level are averaged over about 0.1 eV.", "The formation energy is relative to fcc Ca, fcc Pd (ferromagnetic in r²SCAN, unlike the real metal; the moments lower that metal by about 10 meV per Pd atom) and fcc Au.", "Our list of phases has no other structure of this formula, so none was compared."], "structure": {"cell": {"a": 6.933, "c": 5.396}, "sites": [["Ca", "2a", 0, 0, 0], ["Pd", "4d", 0, 0.5, 0.25], ["Au", "8h", 0.2993, 0.2993, 0]], "relaxed_in": "r²SCAN", "before_relaxation": {"source": "a calculated one from the Open Quantum Materials Database", "space_group": "I4/mmm", "cell": {"a": 6.982, "c": 5.464}, "sites": [["Ca", "2a", 0, 0, 0], ["Pd", "4d", 0, 0.5, 0.25], ["Au", "8h", 0.2988, 0.2988, 0]]}}, "values": {"formation_energy_eV_per_atom": -0.456, "energy_above_hull_meV_per_atom": 0, "cohesive_energy_eV_per_atom": 3.88, "band_gap_eV": 0.0, "states_at_fermi_level_per_eV_per_atom": 0.33, "unenhanced_sommerfeld_coefficient_mJ_per_K2_per_mol_of_atoms": 0.77, "density_g_per_cm3": 13.33, "volume_Å3_per_atom": 18.53, "magnetic_order": "none", "formation_energy_with_spin_orbit_eV_per_atom": -0.456, "band_gap_with_spin_orbit_eV": 0.0, "states_at_fermi_level_with_spin_orbit_per_eV_per_atom": 0.33, "dimensions_of_bonding": 3, "is_polar": false, "nearest_neighbours_Å": {"Pd–Pd": 2.7, "Au–Au": 2.78, "Ca–Au": 2.93}, "neighbours": {"Ca": "12 Au (4 at 2.93 and 8 at 3.34 Å)", "Pd": "2 Pd at 2.70 Å and 8 Au at 2.84 Å", "Au": "4 Au (2 at 2.78 and 2 at 2.87 Å), 4 Pd at 2.84 Å and 3 Ca (1 at 2.93 and 2 at 3.34 Å)"}, "shortest_distances_of_other_pairs_Å": {"Ca–Pd": 3.72}, "lowest_mixture_of_other_formulas": [{"formula": "Ca2Pd3Au9", "space_group": "C222", "share_of_atoms": 0.667, "formation_energy_eV_per_atom": -0.447, "structure_is_by_analogy": true}, {"formula": "Ca2Pd5Au5", "space_group": "Pmmm", "share_of_atoms": 0.286, "formation_energy_eV_per_atom": -0.495, "structure_is_from": "Alexandria"}, {"formula": "PdAu", "space_group": "I4_1/amd", "share_of_atoms": 0.048, "formation_energy_eV_per_atom": -0.111, "structure_is_from": "our own calculations"}], "energy_above_that_mixture_meV_per_atom": -12}, "notes_on_the_results": {"notes": ["The relaxed crystal is itself among the listed phases, one from OQMD.", "No lower state came from starting with parallel spins."]}, "run_times": {"relaxation_and_ground_state": ["The learned potential PET-MAD, first guess at the structure, which DFT may not use (7 atoms): 12 s on 4 vCPUs (Intel Xeon).", "r²SCAN single point, 5 runs (7 atoms): from 6 s (256 k-points, light settings) to 24 s (9×9×9 k-mesh) on 4 vCPUs, summing to 60 s.", "r²SCAN relaxation, 2 runs (7 atoms, 4 steps): 7 s (7×7×7 k-mesh) and 11 s (9×9×9 k-mesh) on 4 vCPUs (AMD EPYC 9R45).", "r²SCAN single point with band energies (7 atoms, 320 k-points, bands at 150 k-points): 26 s on 4 vCPUs (Intel Xeon Platinum 8259CL).", "r²SCAN single point with density of states (7 atoms, 6×6×6 k-mesh, 12×12×12 k-mesh for the density of states): 10 s on 4 vCPUs (Intel Xeon 6975P-C).", "r²SCAN+SOC single point with density of states (7 atoms, 6×6×6 k-mesh, 12×12×12 k-mesh for the density of states): 39 s on 4 vCPUs (Intel Xeon 6975P-C).", "Together these used 11 vCPU-minutes."]}}